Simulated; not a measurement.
{"material": "Pt on AlP(110)", "family": "semiconductors under one contact", "design": {"semiconductor": "AlP", "face": "(110)", "contact": "Pt"}, "name": "Pt on AlP(110)", "semiconductor": "AlP", "semiconductor_face": "(110)", "contact": "Pt", "contact_structure": "fcc", "contact_space_group": "Fm-3m", "spin": "none, so any magnetic order is left out", "terminating_element": null, "segregated_element": null, "method": "Periodic cells of alternating semiconductor and contact, each with two interfaces and its own orientation of the contact, which takes the strain. The learned potential PET-MAD chose each cell's endings and arrangement. Our DFT code then relaxed all but the semiconductor's middle in r²SCAN (PAW, 480 eV). A barrier joins r²SCAN's Fermi level to the bulk's HSE06 band edges through the electrostatic potential in that middle, with spin–orbit coupling in the valence edge. It and the interface energy are means of the cell's two interfaces. The interface energy is against the bulk semiconductor and the strained contact, whose strain energy is the learned potential's, at the chemical potentials given, and against the pure element for any added atoms. A relaxation has settled once its forces are under 0.12 eV/Å and the next step promises under 0.03 eV, or once they are under 0.35 eV/Å and two steps have gained under 0.03 eV.", "check_against_measurements": {"summary": "The calculated electron barriers were compared with 84 published values, for cleanly laid metals and a few silicides on 16 semiconductors, and their difference between two semiconductors under one contact was 0.42 eV off (root mean square), or 0.38 eV without two partly finished cases. Diamond, SiC, GaN and ZnO were then set aside, as their barriers had been 0.6 to 1.2 eV off in separate checks of changing the contact, and on the other eleven it was 0.30 eV off, against 0.58 eV for predicting none, with barriers that were 0.16 eV too low on average, and nearly 0.4 eV on ZnS, ZnTe and CdTe. The difference between two contacts on one III–V crystal was worse than predicting none, and so was that between two nitrides or other such compounds on Si or Ge. On Ge, counting a later comparison, six of the seven contacts that were calculated under 0.35 eV measure 0.49 to 0.60. The ordered alloys, InAs, GaSb, AlSb, AlP, BP, BAs, BeTe, CdSe, the polar faces of CdS, compound contacts on any of these but Si and Ge, hole barriers, interface energies and the effect of changing the face are unchecked.", "properties": {"electron barrier": {"bar": "missed, with an error in a change of 0.42 eV, against a bar of 0.40 and 1.50 for predicting no change, once two partly finished cases are counted", "least_change_taken_as_resolved": "0.45 eV"}}, "failed": {"a barrier's change between two contacts on one III–V crystal": "an error in a change of 0.22 eV, against a bar of 0.40 and 0.17 for predicting no change", "a barrier's change between two nitrides or other such compounds on Si or Ge": "an error in a change of 0.36 eV, against a bar of 0.40 and 0.26 for predicting no change"}}, "notes": ["every interface is clean and at 0 K; the search lets the outer 3 to 4 Å of each crystal mix, which for a reactive metal can take up most or all of the contact, as that may be only 11 Å thick", "the search is short and can miss the lowest arrangement, and the barriers have no image lowering or band bending", "the k-mesh is shifted to leave out the zone's centre, so states at a band's very edge aren't sampled; a negative barrier means that the Fermi level lies in the band, and its size is rough", "VASP supplied the band edges' small steps from the k-mesh to the true extrema, and the spin–orbit shift"], "caution": "Some of these results are doubtful; see the notes after them.", "electron_barrier_eV": 0.93, "hole_barrier_eV": 1.33, "hse06_band_gap_eV": 2.26, "interface_energy_J_per_m2": -1.46, "values_are": "means over the cells", "cells_without_a_result": 0, "barrier_standard_error_eV": 0.11, "barrier_standard_error_is": "from the difference between a cell's two interfaces", "chemical_potentials_against_the_elements_eV": {"Al": -0.75, "P": -0.75, "Pt": 0.0}, "cells": [{"contact_face": "(110)", "contact_strains_percent": [-1.8, -1.8], "area_angstrom2": 63.5, "formula": "Al44P40Pt55", "electron_barrier_eV": 0.82, "hole_barrier_eV": 1.44, "interface_energy_J_per_m2": -1.67, "rough_electron_barriers_at_the_semiconductors_upper_and_lower_faces_from_the_field_in_its_middle_eV": [0.59, 1.05], "k_mesh": [4, 4, 1], "largest_force_eV_per_angstrom": 0.086, "relaxation_settled": true, "thickest_mixed_layer_angstrom": 6.4, "contact_atoms": 55, "contact_atoms_over_3.6_angstrom_from_the_semiconductors": 10, "structure_from_the_learned_potential": {"lattice_angstrom": [[3.869, 5.472, 0.0], [-7.738, 5.472, 0.0], [-3.474, 2.095, 39.486]], "species": ["Al", "Pt", "Pt", "Pt", "Al", "Pt", "Al", "Pt", "Al", "Pt", "Pt", "Pt", "Pt", "Pt", "Pt", "P", "P", "Pt", "Pt", "Pt", "Pt", "P", "Pt", "Pt", "Al", "Pt", "Pt", "P", "Al", "P", "Al", "Al", "Al", "Al", "P", "P", "P", "Al", "P", "Al", "P", "Al", "P", "Al", "P", "Al", "P", "Al", "P", "Al", "P", "Al", "P", "Al", "P", "Al", "P", "Al", "P", "Al", "P", "Al", "P", "Al", "P", "Al", "P", "Al", "P", "Al", "P", "Al", "P", "Al", "P", "Al", "P", "Al", "P", "P", "P", "P", "Al", "Al", "Al", "Al", "Al", "P", "P", "Al", "P", "P", "P", "Al", "Al", "P", "Al", "Pt", "Pt", "P", "Pt", "Pt", "Pt", "Pt", "P", "Pt", "Al", "Al", "Al", "Pt", "Pt", "Pt", "Pt", "Pt", "Al", "Pt", "Pt", "Pt", "Pt", "Pt", "Pt", "Pt", "Pt", "Pt", "Pt", "Pt", "Pt", "Pt", "Pt", "Pt", "Pt", "Pt", "Pt", "Pt", "Pt", "Pt", "Pt", "Pt", "Pt"], "cartesian_positions_angstrom": [[0.475, 4.132, -16.41], [3.145, 4.968, -16.259], [-2.064, 3.316, -16.126], [-5.864, 6.235, -16.061], [-2.835, 5.698, -15.565], [-0.742, 7.111, -15.447], [-5.304, 3.957, -15.407], [-3.564, 8.001, -15.187], [-0.592, 1.714, -14.863], [1.228, 5.525, -14.464], [1.623, 2.799, -14.3], [-3.37, 10.626, -13.866], [-4.522, 5.828, -13.696], [-2.696, 2.595, -13.571], [-1.62, 8.407, -13.078], [-2.782, 4.74, -12.779], [0.741, 4.18, -12.624], [-0.828, 5.897, -12.611], [-0.197, 2.058, -12.224], [2.693, 4.972, -11.808], [-5.183, 7.757, -11.658], [-3.001, 8.351, -11.273], [-6.147, 5.105, -11.273], [-3.698, 3.637, -10.983], [-1.206, 3.872, -10.827], [1.773, 6.952, -10.094], [-1.639, 6.967, -10.02], [-5.591, 6.766, -9.63], [3.723, 5.634, -9.562], [0.035, 5.436, -9.435], [-3.564, 5.543, -9.455], [-1.975, 2.634, -7.922], [-1.903, 8.182, -7.916], [-5.799, 8.23, -7.727], [-3.864, 9.577, -7.758], [-0.021, 4.106, -7.646], [-3.832, 4.083, -7.625], [-3.844, 5.495, -5.767], [-1.935, 6.89, -5.856], [-7.748, 5.454, -5.808], [-5.811, 6.833, -5.812], [-0.002, 5.527, -5.758], [-1.912, 1.383, -5.848], [-1.935, 8.208, -3.869], [-3.869, 4.104, -3.869], [1.935, 2.736, -3.869], [-3.869, 9.576, -3.869], [-1.935, 2.736, -3.869], [0.0, 4.104, -3.869], [-3.869, 5.472, -1.935], [-1.935, 6.84, -1.935], [-7.738, 5.472, -1.935], [-5.804, 6.84, -1.935], [0.0, 5.472, -1.935], [-1.935, 1.368, -1.935], [-1.935, 8.208, 0.0], [-3.869, 4.104, 0.0], [-5.804, 8.208, 0.0], [-3.869, 9.576, 0.0], [-1.935, 2.736, 0.0], [0.0, 4.104, 0.0], [-3.869, 5.472, 1.935], [-1.935, 6.84, 1.935], [-7.738, 5.472, 1.935], [-5.804, 6.84, 1.935], [0.0, 5.472, 1.935], [-1.935, 1.368, 1.935], [-1.935, 8.208, 3.869], [-3.869, 4.104, 3.869], [-5.804, 8.208, 3.869], [-3.869, 9.576, 3.869], [-1.935, 2.736, 3.869], [0.0, 4.104, 3.869], [-3.882, 5.483, 5.784], [-1.935, 6.831, 5.831], [-7.734, 5.485, 5.76], [-5.811, 6.852, 5.811], [0.0, 5.462, 5.822], [-1.934, 1.364, 5.815], [-3.869, 9.565, 7.653], [-3.881, 4.069, 7.694], [-0.008, 4.099, 7.795], [-1.943, 2.754, 7.73], [-5.8, 8.216, 7.749], [-1.95, 8.191, 7.778], [-3.879, 10.996, 9.492], [-3.847, 5.466, 9.556], [-5.768, 6.81, 9.644], [1.894, 6.862, 9.656], [-0.006, 5.464, 9.746], [-1.946, 6.854, 9.764], [-4.077, 9.596, 11.355], [-3.867, 4.576, 11.794], [-2.3, 2.02, 11.902], [-5.328, 7.541, 11.917], [0.138, 4.672, 12.018], [-2.315, 7.628, 12.026], [0.159, 2.458, 12.631], [-6.0, 4.597, 12.667], [3.427, 5.654, 12.902], [-1.919, 4.246, 12.991], [-0.29, 8.117, 13.406], [-3.841, 6.24, 13.477], [1.226, 5.837, 13.835], [-1.832, 6.834, 14.591], [-4.265, 9.93, 14.832], [1.091, 3.372, 14.826], [-1.813, 2.623, 14.958], [-5.688, 5.277, 15.097], [-0.856, 5.048, 15.654], [-4.813, 7.475, 15.862], [-3.567, 4.157, 15.862], [0.198, 1.37, 16.038], [-2.272, 8.462, 16.103], [1.623, 5.785, 16.453], [0.883, 3.572, 17.406], [-0.368, 7.144, 17.472], [-1.724, 2.672, 17.463], [-4.24, 9.87, 17.584], [-5.537, 5.342, 17.597], [-2.927, 6.206, 17.551], [-2.302, 8.512, 19.052], [1.561, 5.806, 18.998], [-4.897, 7.614, 18.972], [-3.596, 3.963, 18.968], [-1.012, 4.886, 18.957], [0.261, 1.25, 19.018], [-2.94, 6.228, 20.454], [0.933, 3.523, 20.409], [-5.56, 5.35, 20.496], [-0.36, 7.181, 20.429], [-1.661, 2.633, 20.452], [-4.232, 9.866, 20.515], [-3.608, 4.005, 21.971], [0.232, 1.294, 21.942], [-2.344, 8.515, 22.022], [-0.962, 4.873, 21.844], [1.597, 5.744, 21.891], [-4.888, 7.644, 21.897]]}, "structure_relaxed_in_r2scan": {"lattice_angstrom": [[3.869, 5.472, 0.0], [-7.738, 5.472, 0.0], [-3.487, 2.127, 39.446]], "species": ["Al", "Pt", "Pt", "Pt", "Al", "Pt", "Al", "Pt", "Al", "Pt", "Pt", "Pt", "Pt", "Pt", "Pt", "P", "P", "Pt", "Pt", "Pt", "Pt", "P", "Pt", "Pt", "Al", "Pt", "Pt", "P", "Al", "P", "Al", "Al", "Al", "Al", "P", "P", "P", "Al", "P", "Al", "P", "Al", "P", "Al", "P", "Al", "P", "Al", "P", "Al", "P", "Al", "P", "Al", "P", "Al", "P", "Al", "P", "Al", "P", "Al", "P", "Al", "P", "Al", "P", "Al", "P", "Al", "P", "Al", "P", "Al", "P", "Al", "P", "Al", "P", "P", "P", "P", "Al", "Al", "Al", "Al", "Al", "P", "P", "Al", "P", "P", "P", "Al", "Al", "P", "Al", "Pt", "Pt", "P", "Pt", "Pt", "Pt", "Pt", "P", "Pt", "Al", "Al", "Al", "Pt", "Pt", "Pt", "Pt", "Pt", "Al", "Pt", "Pt", "Pt", "Pt", "Pt", "Pt", "Pt", "Pt", "Pt", "Pt", "Pt", "Pt", "Pt", "Pt", "Pt", "Pt", "Pt", "Pt", "Pt", "Pt", "Pt", "Pt", "Pt", "Pt"], "cartesian_positions_angstrom": [[0.46, 4.072, -16.426], [3.202, 4.968, -16.22], [-2.094, 3.313, -16.126], [-5.836, 6.238, -16.063], [-2.901, 5.73, -15.642], [-0.778, 7.104, -15.454], [-5.265, 3.98, -15.37], [-3.558, 8.016, -15.15], [-0.615, 1.712, -14.856], [1.215, 5.491, -14.522], [1.604, 2.762, -14.297], [-3.289, 10.649, -13.845], [-4.465, 5.838, -13.667], [-2.734, 2.511, -13.551], [-1.682, 8.323, -13.088], [-2.754, 4.669, -12.873], [0.766, 4.178, -12.653], [-0.845, 5.84, -12.667], [-0.198, 2.082, -12.195], [2.723, 4.968, -11.86], [-5.209, 7.775, -11.632], [-3.032, 8.344, -11.265], [-6.129, 5.076, -11.272], [-3.683, 3.664, -11.051], [-1.188, 3.91, -10.826], [1.779, 6.972, -10.103], [-1.657, 6.956, -10.022], [-5.612, 6.764, -9.605], [3.732, 5.651, -9.582], [0.046, 5.462, -9.44], [-3.597, 5.52, -9.459], [-1.971, 2.639, -7.924], [-1.927, 8.166, -7.904], [-5.794, 8.248, -7.722], [-3.867, 9.594, -7.764], [-0.019, 4.137, -7.669], [-3.848, 4.062, -7.624], [-3.862, 5.487, -5.771], [-1.951, 6.883, -5.847], [-7.747, 5.459, -5.811], [-5.816, 6.844, -5.81], [-0.008, 5.534, -5.757], [-1.912, 1.391, -5.852], [-1.935, 8.208, -3.869], [-3.869, 4.104, -3.869], [1.935, 2.736, -3.869], [-3.869, 9.576, -3.869], [-1.935, 2.736, -3.869], [0.0, 4.104, -3.869], [-3.869, 5.472, -1.935], [-1.935, 6.84, -1.935], [-7.738, 5.472, -1.935], [-5.804, 6.84, -1.935], [0.0, 5.472, -1.935], [-1.935, 1.368, -1.935], [-1.935, 8.208, 0.0], [-3.869, 4.104, 0.0], [-5.804, 8.208, 0.0], [-3.869, 9.576, 0.0], [-1.935, 2.736, 0.0], [0.0, 4.104, 0.0], [-3.869, 5.472, 1.935], [-1.935, 6.84, 1.935], [-7.738, 5.472, 1.935], [-5.804, 6.84, 1.935], [0.0, 5.472, 1.935], [-1.935, 1.368, 1.935], [-1.935, 8.208, 3.869], [-3.869, 4.104, 3.869], [-5.804, 8.208, 3.869], [-3.869, 9.576, 3.869], [-1.935, 2.736, 3.869], [0.0, 4.104, 3.869], [-3.879, 5.476, 5.796], [-1.936, 6.834, 5.831], [-7.73, 5.486, 5.768], [-5.804, 6.856, 5.81], [-0.002, 5.46, 5.828], [-1.934, 1.364, 5.815], [-3.864, 9.577, 7.67], [-3.878, 4.058, 7.705], [-0.005, 4.098, 7.794], [-1.939, 2.745, 7.738], [-5.793, 8.222, 7.75], [-1.952, 8.188, 7.785], [-3.871, 11.008, 9.523], [-3.851, 5.448, 9.577], [-5.754, 6.809, 9.632], [1.891, 6.864, 9.672], [-0.002, 5.448, 9.75], [-1.949, 6.835, 9.759], [-4.087, 9.593, 11.373], [-3.854, 4.57, 11.833], [-2.237, 2.068, 11.922], [-5.306, 7.523, 11.895], [0.152, 4.626, 12.024], [-2.297, 7.622, 12.012], [0.2, 2.421, 12.645], [-6.009, 4.568, 12.68], [3.416, 5.644, 12.928], [-1.879, 4.283, 13.074], [-0.272, 8.121, 13.366], [-3.824, 6.246, 13.495], [1.214, 5.84, 13.82], [-1.809, 6.87, 14.562], [-4.241, 9.944, 14.859], [1.076, 3.414, 14.842], [-1.794, 2.608, 14.958], [-5.686, 5.305, 15.087], [-0.889, 5.091, 15.681], [-4.816, 7.491, 15.879], [-3.579, 4.151, 15.836], [0.218, 1.391, 16.033], [-2.273, 8.464, 16.105], [1.614, 5.799, 16.442], [0.853, 3.596, 17.41], [-0.386, 7.129, 17.52], [-1.746, 2.645, 17.454], [-4.269, 9.886, 17.612], [-5.533, 5.322, 17.583], [-2.932, 6.214, 17.549], [-2.304, 8.504, 19.066], [1.546, 5.788, 19.009], [-4.906, 7.602, 18.925], [-3.601, 3.966, 18.957], [-1.027, 4.868, 18.958], [0.248, 1.258, 18.984], [-2.95, 6.227, 20.44], [0.932, 3.514, 20.396], [-5.574, 5.327, 20.451], [-0.358, 7.184, 20.438], [-1.667, 2.641, 20.428], [-4.242, 9.862, 20.489], [-3.63, 4.0, 21.93], [0.217, 1.297, 21.876], [-2.36, 8.51, 22.033], [-0.962, 4.918, 21.844], [1.601, 5.739, 21.88], [-4.895, 7.633, 21.842]]}}, {"contact_face": "(111)", "contact_strains_percent": [0.2, -1.8], "area_angstrom2": 105.9, "formula": "Al78P74Pt95", "electron_barrier_eV": 1.03, "hole_barrier_eV": 1.22, "interface_energy_J_per_m2": -1.24, "k_mesh": [6, 2, 1], "largest_force_eV_per_angstrom": 0.114, "relaxation_settled": true, "thickest_mixed_layer_angstrom": 6.5, "contact_atoms": 95, "contact_atoms_over_3.6_angstrom_from_the_semiconductors": 26, "structure_from_the_learned_potential": {"lattice_angstrom": [[0.0, 5.472, 0.0], [-19.346, 0.0, 0.0], [-1.292, -0.403, 42.419]], "species": ["Al", "Al", "Pt", "Pt", "Pt", "Pt", "Pt", "Pt", "Pt", "Pt", "Pt", "Pt", "Pt", "P", "Pt", "Pt", "Al", "Al", "P", "Al", "P", "Pt", "Pt", "Pt", "Pt", "Pt", "Pt", "Pt", "Pt", "Pt", "Pt", "Al", "Pt", "Al", "Pt", "Pt", "Pt", "Pt", "Al", "Al", "P", "Pt", "Al", "Pt", "Al", "P", "P", "P", "P", "P", "Pt", "P", "Al", "P", "P", "P", "Al", "Al", "P", "Al", "Al", "Al", "Al", "Al", "Al", "P", "Al", "P", "P", "P", "P", "Al", "P", "Al", "P", "Al", "P", "Al", "P", "Al", "P", "Al", "P", "Al", "P", "Al", "P", "Al", "P", "Al", "P", "Al", "P", "Al", "P", "Al", "P", "Al", "P", "Al", "P", "Al", "P", "Al", "P", "Al", "P", "Al", "P", "Al", "P", "Al", "P", "Al", "P", "Al", "P", "Al", "P", "Al", "P", "Al", "P", "Al", "P", "Al", "P", "Al", "P", "Al", "P", "Al", "P", "Al", "P", "Al", "P", "Al", "P", "Al", "P", "P", "P", "P", "P", "P", "Al", "Al", "Al", "Al", "Al", "Al", "Al", "Al", "P", "Al", "P", "P", "Al", "P", "P", "P", "P", "Al", "P", "Al", "P", "P", "Al", "Al", "Al", "Pt", "Pt", "Pt", "Al", "Pt", "Al", "P", "P", "P", "Pt", "P", "Pt", "Pt", "Pt", "Pt", "Pt", "Pt", "Pt", "Pt", "Pt", "Pt", "Pt", "Al", "Al", "Al", "Al", "Pt", "Al", "P", "Pt", "Pt", "Pt", "Pt", "Pt", "Pt", "Pt", "Pt", "Pt", "Pt", "Pt", "Pt", "Pt", "Pt", "Pt", "Pt", "Pt", "Pt", "Pt", "Pt", "Pt", "Pt", "Pt", "Pt", "Pt", "Pt", "Pt", "Pt", "Pt", "Pt", "Pt", "Pt", "Pt", "Pt", "Pt", "Pt", "Pt", "Pt", "Pt", "Pt", "Pt", "Pt", "Pt", "Pt", "Pt", "Pt", "Pt"], "cartesian_positions_angstrom": [[-12.475, 3.273, -17.831], [-5.241, 1.901, -17.618], [-3.764, 5.114, -17.533], [-15.266, 0.722, -17.662], [-10.163, 1.956, -17.574], [-10.197, 4.663, -17.553], [-1.228, 0.65, -17.501], [-12.64, 0.578, -17.632], [-17.455, 3.336, -17.425], [-7.437, 0.6, -17.357], [-1.33, 3.415, -17.42], [-17.843, 0.599, -17.435], [-7.654, 3.272, -17.226], [-15.62, 2.504, -16.256], [-3.206, 1.84, -16.04], [-14.12, 4.214, -16.108], [-19.26, 2.045, -15.954], [-19.103, 4.784, -15.842], [-6.948, 4.773, -15.586], [-11.126, 0.594, -15.666], [-3.663, 4.104, -15.554], [-11.53, 3.336, -15.338], [-9.022, 1.83, -15.086], [-16.277, 0.518, -15.082], [-5.61, 2.926, -15.092], [-9.112, 4.499, -15.03], [-13.509, 1.367, -15.095], [-17.364, 3.176, -14.697], [-5.065, 0.255, -14.559], [-1.643, 3.693, -14.559], [-0.61, 0.933, -13.771], [-12.851, 4.897, -13.765], [-14.609, 3.252, -13.489], [-17.953, 5.109, -13.233], [-10.548, 0.473, -13.174], [-3.403, 1.974, -13.129], [-7.587, 0.445, -13.172], [-7.678, 3.12, -13.035], [-12.282, 2.297, -13.054], [-2.995, 5.099, -12.817], [-18.554, 2.574, -12.771], [-15.739, 5.519, -12.386], [-5.718, 1.71, -12.234], [-0.675, 4.205, -11.984], [-9.623, 2.366, -11.825], [-11.275, 4.2, -11.739], [-16.814, 1.885, -11.511], [-6.754, 4.529, -11.511], [-15.23, 3.452, -11.334], [-2.396, 2.829, -11.218], [-4.502, 3.834, -11.238], [-13.487, 1.358, -9.885], [-0.131, 5.339, -9.911], [-5.726, 1.617, -9.704], [-9.635, 1.354, -9.673], [-2.007, 1.372, -9.602], [-11.595, 5.425, -9.7], [-15.348, 5.406, -9.702], [-17.441, 1.176, -9.546], [-7.617, 5.605, -9.592], [-4.001, 5.512, -9.56], [-13.513, 2.608, -7.852], [-9.65, 2.757, -7.76], [-17.434, 2.761, -7.747], [-1.938, 2.777, -7.685], [-0.016, 4.142, -7.813], [-5.785, 2.838, -7.698], [-11.619, 4.058, -7.761], [-15.438, 4.023, -7.766], [-7.727, 4.158, -7.715], [-3.844, 4.161, -7.632], [-11.613, -0.023, -5.827], [-13.538, 1.352, -5.823], [-7.749, 0.027, -5.78], [-9.684, 1.378, -5.814], [-3.869, 0.056, -5.742], [-5.812, 1.394, -5.809], [0.01, -0.004, -5.823], [-1.912, 1.375, -5.787], [-15.457, -0.03, -5.838], [-17.403, 1.361, -5.826], [-9.673, 2.736, -3.869], [-11.608, 4.104, -3.869], [-5.804, 2.736, -3.869], [-7.738, 4.104, -3.869], [-1.935, 2.736, -3.869], [-3.869, 4.104, -3.869], [-17.412, 2.736, -3.869], [0.0, 4.104, -3.869], [-13.542, 2.736, -3.869], [-15.477, 4.104, -3.869], [-7.738, 0.0, -1.935], [-9.673, 1.368, -1.935], [-3.869, 0.0, -1.935], [-5.804, 1.368, -1.935], [0.0, 0.0, -1.935], [-1.935, 1.368, -1.935], [-15.477, 0.0, -1.935], [-17.412, 1.368, -1.935], [-11.608, 0.0, -1.935], [-13.542, 1.368, -1.935], [-5.804, 2.736, 0.0], [-7.738, 4.104, 0.0], [-1.935, 2.736, 0.0], [-3.869, 4.104, 0.0], [-17.412, 2.736, 0.0], [0.0, 4.104, 0.0], [-13.542, 2.736, 0.0], [-15.477, 4.104, 0.0], [-9.673, 2.736, 0.0], [-11.608, 4.104, 0.0], [-3.869, 0.0, 1.935], [-5.804, 1.368, 1.935], [0.0, 0.0, 1.935], [-1.935, 1.368, 1.935], [-15.477, 0.0, 1.935], [-17.412, 1.368, 1.935], [-11.608, 0.0, 1.935], [-13.542, 1.368, 1.935], [-7.738, 0.0, 1.935], [-9.673, 1.368, 1.935], [-1.935, 2.736, 3.869], [-3.869, 4.104, 3.869], [-17.412, 2.736, 3.869], [0.0, 4.104, 3.869], [-13.542, 2.736, 3.869], [-15.477, 4.104, 3.869], [-9.673, 2.736, 3.869], [-11.608, 4.104, 3.869], [-5.804, 2.736, 3.869], [-7.738, 4.104, 3.869], [-0.022, 0.003, 5.808], [-1.95, 1.379, 5.831], [-15.488, 0.008, 5.786], [-17.428, 1.367, 5.808], [-11.613, 0.01, 5.779], [-13.552, 1.366, 5.795], [-7.714, -0.005, 5.809], [-9.659, 1.348, 5.775], [-3.874, -0.01, 5.828], [-5.791, 1.378, 5.833], [-11.609, 4.077, 7.669], [-15.491, 4.095, 7.701], [-7.708, 4.085, 7.741], [-0.032, 4.098, 7.746], [-3.885, 4.129, 7.804], [-9.659, 2.745, 7.673], [-17.433, 2.751, 7.736], [-13.548, 2.728, 7.731], [-1.973, 2.734, 7.795], [-5.787, 2.71, 7.812], [-11.595, 5.451, 9.573], [-15.501, 5.487, 9.596], [-0.02, 5.527, 9.631], [-9.658, 1.315, 9.536], [-7.724, 5.452, 9.676], [-13.531, 1.322, 9.643], [-17.428, 1.395, 9.673], [-3.876, 5.45, 9.802], [-1.955, 1.398, 9.768], [-5.821, 1.374, 9.809], [-11.5, 4.012, 11.417], [-15.251, 4.176, 11.509], [-9.609, 2.537, 11.524], [-19.342, 4.282, 11.65], [-13.404, 2.642, 11.612], [-7.94, 4.178, 11.68], [-3.839, 4.028, 11.729], [-1.848, 2.706, 11.795], [-5.842, 2.751, 11.793], [-17.695, 2.486, 11.783], [-19.176, 0.708, 13.12], [-8.816, 0.542, 13.104], [-15.59, 2.468, 13.104], [-14.572, 5.445, 13.321], [-4.152, 5.388, 13.567], [-11.526, 4.871, 13.581], [-6.532, 1.133, 13.586], [-2.222, 1.107, 13.664], [-10.649, 1.856, 13.705], [-6.758, 4.214, 13.778], [-17.01, 0.861, 13.853], [-19.2, 3.386, 13.877], [-12.949, 1.715, 13.895], [-8.004, 2.119, 15.267], [-13.205, 4.357, 15.255], [-15.886, 5.07, 15.431], [-10.605, 3.254, 15.481], [-1.132, 5.434, 15.529], [-3.392, 1.934, 15.552], [-10.414, 0.479, 15.59], [-5.817, 0.339, 15.719], [-18.034, 1.696, 15.722], [-8.305, 4.602, 15.844], [-5.734, 3.024, 15.867], [-3.43, 4.518, 15.896], [-1.08, 2.741, 15.974], [-15.117, 2.422, 15.89], [-18.128, 4.298, 15.964], [-13.939, 0.676, 16.571], [-7.42, 3.098, 17.857], [-12.221, 3.16, 17.822], [-5.007, 4.42, 17.933], [-2.603, 0.299, 17.959], [-7.444, 0.378, 17.924], [-0.232, 4.367, 17.96], [-9.815, 4.512, 17.895], [-2.608, 3.029, 17.984], [-5.013, 1.688, 17.972], [-9.808, 1.804, 17.92], [-17.036, 2.957, 17.942], [-17.156, 0.244, 17.931], [-12.187, 0.45, 17.886], [-0.187, 1.628, 18.056], [-14.688, 4.403, 17.885], [-11.441, 4.443, 20.225], [-11.428, 1.722, 20.213], [-9.007, 3.081, 20.283], [-6.632, 4.41, 20.287], [-8.996, 0.346, 20.274], [-6.604, 1.699, 20.334], [-4.24, 3.033, 20.33], [-1.805, 4.363, 20.329], [-4.181, 0.304, 20.311], [-1.759, 1.644, 20.348], [-18.687, 2.998, 20.358], [-16.27, 4.345, 20.179], [-18.662, 0.253, 20.346], [-16.222, 1.63, 20.179], [-13.849, 3.03, 20.119], [-13.853, 0.319, 20.122], [-10.558, 2.967, 22.589], [-10.575, 0.222, 22.593], [-8.203, 1.649, 22.729], [-5.815, 3.019, 22.862], [-8.192, 4.363, 22.716], [-5.827, 0.293, 22.594], [-3.406, 1.669, 22.685], [-0.936, 3.028, 22.731], [-3.413, 4.384, 22.632], [-0.946, 0.287, 22.603], [-17.825, 1.646, 22.686], [-15.422, 2.979, 22.615], [-17.81, 4.352, 22.7], [-15.41, 0.241, 22.399], [-12.998, 1.564, 22.5], [-12.998, 4.318, 22.553]]}, "structure_relaxed_in_r2scan": {"lattice_angstrom": [[0.0, 5.472, 0.0], [-19.346, 0.0, 0.0], [-1.45, -0.356, 42.29]], "species": ["Al", "Al", "Pt", "Pt", "Pt", "Pt", "Pt", "Pt", "Pt", "Pt", "Pt", "Pt", "Pt", "P", "Pt", "Pt", "Al", "Al", "P", "Al", "P", "Pt", "Pt", "Pt", "Pt", "Pt", "Pt", "Pt", "Pt", "Pt", "Pt", "Al", "Pt", "Al", "Pt", "Pt", "Pt", "Pt", "Al", "Al", "P", "Pt", "Al", "Pt", "Al", "P", "P", "P", "P", "P", "Pt", "P", "Al", "P", "P", "P", "Al", "Al", "P", "Al", "Al", "Al", "Al", "Al", "Al", "P", "Al", "P", "P", "P", "P", "Al", "P", "Al", "P", "Al", "P", "Al", "P", "Al", "P", "Al", "P", "Al", "P", "Al", "P", "Al", "P", "Al", "P", "Al", "P", "Al", "P", "Al", "P", "Al", "P", "Al", "P", "Al", "P", "Al", "P", "Al", "P", "Al", "P", "Al", "P", "Al", "P", "Al", "P", "Al", "P", "Al", "P", "Al", "P", "Al", "P", "Al", "P", "Al", "P", "Al", "P", "Al", "P", "Al", "P", "Al", "P", "Al", "P", "Al", "P", "Al", "P", "P", "P", "P", "P", "P", "Al", "Al", "Al", "Al", "Al", "Al", "Al", "Al", "P", "Al", "P", "P", "Al", "P", "P", "P", "P", "Al", "P", "Al", "P", "P", "Al", "Al", "Al", "Pt", "Pt", "Pt", "Al", "Pt", "Al", "P", "P", "P", "Pt", "P", "Pt", "Pt", "Pt", "Pt", "Pt", "Pt", "Pt", "Pt", "Pt", "Pt", "Pt", "Al", "Al", "Al", "Al", "Pt", "Al", "P", "Pt", "Pt", "Pt", "Pt", "Pt", "Pt", "Pt", "Pt", "Pt", "Pt", "Pt", "Pt", "Pt", "Pt", "Pt", "Pt", "Pt", "Pt", "Pt", "Pt", "Pt", "Pt", "Pt", "Pt", "Pt", "Pt", "Pt", "Pt", "Pt", "Pt", "Pt", "Pt", "Pt", "Pt", "Pt", "Pt", "Pt", "Pt", "Pt", "Pt", "Pt", "Pt", "Pt", "Pt", "Pt", "Pt", "Pt"], "cartesian_positions_angstrom": [[-12.499, 3.276, -17.786], [-5.354, 1.837, -17.503], [-3.78, 5.147, -17.48], [-15.277, 0.611, -17.644], [-10.22, 1.94, -17.565], [-10.256, 4.645, -17.487], [-1.217, 0.71, -17.475], [-12.649, 0.582, -17.569], [-17.294, 3.357, -17.421], [-7.538, 0.588, -17.207], [-1.316, 3.504, -17.33], [-17.872, 0.598, -17.453], [-7.681, 3.264, -17.12], [-15.556, 2.406, -16.279], [-3.141, 1.909, -16.084], [-14.13, 4.171, -16.038], [-19.179, 2.092, -15.946], [-19.022, 4.822, -15.765], [-7.036, 4.747, -15.448], [-11.172, 0.569, -15.604], [-3.594, 4.109, -15.53], [-11.59, 3.214, -15.319], [-9.044, 1.746, -15.088], [-16.379, 0.497, -15.076], [-5.545, 2.991, -15.018], [-9.23, 4.4, -14.954], [-13.591, 1.269, -14.994], [-17.257, 3.198, -14.681], [-5.052, 0.331, -14.848], [-1.606, 3.718, -14.523], [-0.522, 0.966, -13.735], [-12.796, 4.804, -13.704], [-14.58, 3.207, -13.392], [-17.911, 5.078, -13.149], [-10.53, 0.441, -13.136], [-3.386, 1.973, -13.186], [-7.563, 0.407, -13.251], [-7.715, 3.044, -13.043], [-12.293, 2.204, -12.973], [-2.913, 5.129, -12.749], [-18.49, 2.595, -12.792], [-15.679, 5.573, -12.374], [-5.686, 1.666, -12.323], [-0.65, 4.201, -11.967], [-9.658, 2.353, -11.794], [-11.292, 4.162, -11.691], [-16.82, 1.912, -11.508], [-6.766, 4.488, -11.576], [-15.275, 3.503, -11.28], [-2.4, 2.824, -11.24], [-4.492, 3.822, -11.267], [-13.478, 1.352, -9.879], [-0.128, 5.362, -9.913], [-5.757, 1.601, -9.76], [-9.642, 1.326, -9.658], [-2.034, 1.38, -9.617], [-11.603, 5.411, -9.677], [-15.361, 5.431, -9.666], [-17.448, 1.202, -9.54], [-7.631, 5.568, -9.628], [-4.025, 5.505, -9.579], [-13.518, 2.616, -7.85], [-9.651, 2.737, -7.754], [-17.451, 2.785, -7.736], [-1.954, 2.788, -7.695], [-0.033, 4.16, -7.812], [-5.792, 2.814, -7.733], [-11.614, 4.047, -7.749], [-15.446, 4.037, -7.753], [-7.731, 4.144, -7.734], [-3.868, 4.163, -7.647], [-11.614, -0.025, -5.826], [-13.54, 1.355, -5.826], [-7.747, 0.016, -5.792], [-9.682, 1.37, -5.809], [-3.881, 0.052, -5.75], [-5.818, 1.396, -5.82], [-0.001, 0.002, -5.822], [-1.926, 1.382, -5.796], [-15.463, -0.022, -5.828], [-17.411, 1.367, -5.826], [-9.673, 2.736, -3.869], [-11.608, 4.104, -3.869], [-5.804, 2.736, -3.869], [-7.738, 4.104, -3.869], [-1.935, 2.736, -3.869], [-3.869, 4.104, -3.869], [-17.412, 2.736, -3.869], [0.0, 4.104, -3.869], [-13.542, 2.736, -3.869], [-15.477, 4.104, -3.869], [-7.738, 0.0, -1.935], [-9.673, 1.368, -1.935], [-3.869, 0.0, -1.935], [-5.804, 1.368, -1.935], [0.0, 0.0, -1.935], [-1.935, 1.368, -1.935], [-15.477, 0.0, -1.935], [-17.412, 1.368, -1.935], [-11.608, 0.0, -1.935], [-13.542, 1.368, -1.935], [-5.804, 2.736, 0.0], [-7.738, 4.104, 0.0], [-1.935, 2.736, 0.0], [-3.869, 4.104, 0.0], [-17.412, 2.736, 0.0], [0.0, 4.104, 0.0], [-13.542, 2.736, 0.0], [-15.477, 4.104, 0.0], [-9.673, 2.736, 0.0], [-11.608, 4.104, 0.0], [-3.869, 0.0, 1.935], [-5.804, 1.368, 1.935], [0.0, 0.0, 1.935], [-1.935, 1.368, 1.935], [-15.477, 0.0, 1.935], [-17.412, 1.368, 1.935], [-11.608, 0.0, 1.935], [-13.542, 1.368, 1.935], [-7.738, 0.0, 1.935], [-9.673, 1.368, 1.935], [-1.935, 2.736, 3.869], [-3.869, 4.104, 3.869], [-17.412, 2.736, 3.869], [0.0, 4.104, 3.869], [-13.542, 2.736, 3.869], [-15.477, 4.104, 3.869], [-9.673, 2.736, 3.869], [-11.608, 4.104, 3.869], [-5.804, 2.736, 3.869], [-7.738, 4.104, 3.869], [-0.01, 0.003, 5.806], [-1.942, 1.377, 5.831], [-15.474, 0.004, 5.797], [-17.415, 1.367, 5.805], [-11.599, 0.011, 5.785], [-13.539, 1.369, 5.803], [-7.704, -0.006, 5.813], [-9.646, 1.354, 5.782], [-3.864, -0.013, 5.828], [-5.781, 1.378, 5.833], [-11.583, 4.085, 7.681], [-15.467, 4.099, 7.721], [-7.688, 4.092, 7.751], [-0.02, 4.09, 7.734], [-3.864, 4.127, 7.806], [-9.635, 2.747, 7.688], [-17.412, 2.752, 7.732], [-13.521, 2.736, 7.742], [-1.956, 2.726, 7.796], [-5.769, 2.712, 7.807], [-11.564, 5.459, 9.587], [-15.449, 5.49, 9.627], [-0.002, 5.513, 9.613], [-9.624, 1.32, 9.556], [-7.689, 5.454, 9.692], [-13.489, 1.348, 9.661], [-17.408, 1.366, 9.645], [-3.842, 5.443, 9.804], [-1.928, 1.399, 9.78], [-5.781, 1.376, 9.802], [-11.425, 4.033, 11.447], [-15.079, 4.254, 11.569], [-9.566, 2.543, 11.546], [-19.267, 4.265, 11.631], [-13.319, 2.647, 11.644], [-7.872, 4.16, 11.683], [-3.807, 4.02, 11.736], [-1.806, 2.726, 11.791], [-5.807, 2.724, 11.797], [-17.719, 2.4, 11.754], [-19.116, 0.666, 13.126], [-8.756, 0.561, 13.102], [-15.598, 2.43, 12.957], [-14.428, 5.543, 13.355], [-4.122, 5.44, 13.538], [-11.411, 4.872, 13.622], [-6.472, 1.102, 13.588], [-2.177, 1.116, 13.687], [-10.57, 1.855, 13.746], [-6.748, 4.214, 13.815], [-16.943, 0.872, 13.88], [-19.212, 3.357, 13.874], [-12.874, 1.853, 13.959], [-7.94, 2.124, 15.294], [-13.102, 4.416, 15.307], [-15.794, 5.07, 15.403], [-10.559, 3.246, 15.517], [-1.098, 5.445, 15.547], [-3.332, 1.942, 15.587], [-10.29, 0.461, 15.629], [-5.75, 0.384, 15.734], [-18.062, 1.658, 15.716], [-8.223, 4.592, 15.907], [-5.693, 3.046, 15.917], [-3.399, 4.522, 15.862], [-1.046, 2.811, 15.997], [-15.029, 2.434, 15.828], [-18.058, 4.28, 15.907], [-13.92, 0.702, 16.611], [-7.349, 3.091, 17.895], [-12.108, 3.121, 17.937], [-4.937, 4.431, 17.922], [-2.564, 0.312, 17.941], [-7.382, 0.373, 17.945], [-0.182, 4.372, 17.926], [-9.739, 4.48, 17.938], [-2.554, 3.036, 18.008], [-4.953, 1.695, 18.002], [-9.725, 1.774, 17.969], [-16.978, 2.944, 17.868], [-17.129, 0.223, 17.871], [-12.132, 0.422, 17.84], [-0.157, 1.63, 18.039], [-14.614, 4.363, 17.849], [-11.468, 4.429, 20.227], [-11.453, 1.686, 20.202], [-9.05, 3.084, 20.318], [-6.672, 4.431, 20.269], [-9.01, 0.341, 20.294], [-6.66, 1.74, 20.324], [-4.318, 3.066, 20.337], [-1.86, 4.396, 20.284], [-4.214, 0.341, 20.309], [-1.833, 1.704, 20.316], [-18.744, 3.009, 20.28], [-16.313, 4.332, 20.1], [-18.675, 0.264, 20.276], [-16.247, 1.628, 20.092], [-13.909, 2.99, 20.089], [-13.868, 0.286, 20.069], [-10.77, 2.991, 22.556], [-10.778, 0.241, 22.531], [-8.425, 1.662, 22.717], [-6.032, 3.019, 22.923], [-8.411, 4.382, 22.746], [-6.029, 0.312, 22.499], [-3.603, 1.725, 22.666], [-1.114, 3.069, 22.715], [-3.577, 4.43, 22.582], [-1.136, 0.331, 22.452], [-18.019, 1.65, 22.566], [-15.637, 2.998, 22.597], [-17.994, 4.366, 22.572], [-15.583, 0.264, 22.274], [-13.225, 1.609, 22.404], [-13.21, 4.342, 22.478]]}}], "notes_on_the_results": {"notes": ["the chemical potentials given are in the middle of the range that the two crystals allow; the search could add or remove atoms at those, as if from a reservoir, and the interface energy includes what that gained; had the two crystals been their only source, with pure elements left over, the same cells would give about −1.2 J/m², or less if those elements reacted in turn", "in all of its cells the two crystals have mixed, so the interface isn't abrupt: the barrier there is that of the mixed layer found, and not of the contact's own crystal and face, and the interface energy includes the heat of that reaction, as far as this thin cell and short search let it go"]}, "run_times": ["structure search with the learned potential PET-MAD, 4 runs (92 to 247 atoms): 380 to 851 s each on 16 vCPUs (AMD EPYC).", "r²SCAN relaxation in our DFT code, 2 runs (139 to 247 atoms): 83 to 578 s each on 16 vCPUs (AMD EPYC).", "r²SCAN single point in our DFT code (139 atoms): 483 s on 16 vCPUs (AMD EPYC).", "r²SCAN single point in our DFT code (247 atoms): 193 s on 60 vCPUs (AMD EPYC)."]}